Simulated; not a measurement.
{"formula": "RbCaErBr6", "space_group": "P-31c", "property": "band gap", "method": {"name": "HSE06, without phonons or spin–orbit coupling", "program": "our DFT code"}, "notes": ["HSE06's band edges were sought on its k-mesh, at points where the ground state's bands lie at or near their edges, and where its own levels pointed to a narrower gap. So a place that symmetry doesn't fix is usually taken from those bands, and is only rough.", "Real 4f levels can lie within the gap, and absorb light below it.", "Coordinates of k are in the reciprocal axes of the conventional cell.", "The remaining notes are on the crystal's structure and ground state.", "Er is calculated as trivalent, with its 4f electrons held in the core, so their moment and levels are left out. Its PAW file is pslibrary's, regenerated with an added f projector that was set by agreement with VASP."], "values": {"band_gap_eV": 5.99, "gap_type": "indirect, but nearly direct", "valence_top_at": "near k = (0.33, 0, 0)", "conduction_bottom_at": "M", "least_direct_gap_eV": 6.01, "least_direct_gap_at": "M"}, "structure": {"cell": {"a": 7.355, "c": 14.189}, "sites": [["Rb", "2b", 0, 0, 0], ["Ca", "2c", "1/3", "2/3", 0.25], ["Er", "2d", "2/3", "1/3", 0.25], ["Br", "12i", 0.0117, 0.3816, 0.6357]], "relaxed_in": "r²SCAN+rVV10", "starting_structure": "a calculated one from the Alexandria database"}, "ground_state": {"method": "r²SCAN+rVV10", "program": "our DFT code", "energy_above_hull_meV_per_atom": 11, "band_gap_eV": 5.23, "magnetic_order_without_4f_moments": "none"}, "notes_on_the_results": {"notes": ["At their nearest, the two edges' k-points lie 0.16 Å⁻¹ apart."], "on_the_method": {"known_error": "In our tests on ten ionic halides to which it gave 4 to 6 eV, HSE06 was 1.1 to 2.6 eV narrower than the measured band gap."}}, "run_times": {"this_property": ["Our DFT code, HSE06 single point with band energies (18 atoms, 12 k-points, bands at 4 k-points): 97 s on 16 vCPUs (AMD EPYC)."]}}